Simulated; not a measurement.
{"formula": "CoPd3Ge4", "space_group": "Pm", "property": "magnetic moments under pressure", "method": {"name": "r²SCAN, from cells of slightly less and more volume with the shape and atoms relaxed, at 0 K", "program": "dft", "known_error": "In our tests of r²SCAN on three strongly magnetic metals, the net moment's fall with pressure was within 12% of the measured one in two of them, but three times too small in YFe₂, and in 29 crystals whose d ln m/d ln V was 1 or more, another meta-GGA found no magnetic order in half, and typically differed by a factor of two in the rest."}, "notes": ["The remaining notes are on the crystal's structure and ground state.", "r²SCAN puts the magnetic metals Cr, Fe and Co too low in energy beside many of their compounds, so one that has been made can seem unstable, most of all where that element is among its competing phases.", "r²SCAN can give a metal moments that are too large, or that the real one lacks, and can choose the wrong order."], "structure": {"cell": {"a": 5.633, "b": 3.511, "c": 6.212, "beta": 90.09}, "sites": [["Pd", "1a", 0, 0, 0], ["Pd", "1a", 0.5039, 0, 0.1171], ["Pd", "1b", 0.5097, 0.5, 0.5056], ["Co", "1b", 0.0068, 0.5, 0.6125], ["Ge", "1a", 0.2956, 0, 0.7189], ["Ge", "1a", 0.8313, 0, 0.4022], ["Ge", "1b", 0.181, 0.5, 0.2446], ["Ge", "1b", 0.698, 0.5, 0.8786]], "relaxed_in": "r²SCAN", "starting_structure": "a guess, made by putting other elements into a known structure and scaling its cell"}, "values": {"log_moment_slope_with_log_volume": 5.88, "hydrostatic_bulk_modulus_GPa": 131}, "ground_state": {"method": "r²SCAN", "program": "dft", "energy_above_hull_meV_per_atom": 18, "magnetic_order": "antiferromagnetic"}, "notes_on_the_results": {"notes": ["With 2% less and more volume (steps of 0.02 in ln V), and the shape and atoms relaxed, in the same magnetic order, the pressure changes by +2.75 and −2.51 GPa, which is a bulk modulus of 131 GPa. Each 1% of volume changes a by 0.21%, b by 0.47% and c by 0.33%, and the angles too.", "The integral of the spin density's size, which is 0.15 μB per atom, changes by −13.34% when squeezed and by +10.19% when stretched, so d ln m/d ln V is 5.88."]}, "run_times": {"this_property": ["r²SCAN relaxation in a fixed cell, 7 runs (16 atoms, 360 k-points, spin-polarised): from 58 s (2 steps) to 3.8 min (5 steps) on 16 vCPUs, summing to 18 min."]}}